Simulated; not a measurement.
{"formula": "ZrVAl", "space_group": "Amm2", "property": "plasma frequency and Fermi velocity", "method": {"name": "r²SCAN", "program": "The DFT code and BoltzTraP2 26.3.1", "known_error": "In our tests on 28 metals, its plasma frequencies missed the measured ones by 13% in the median and were mostly too high, most of all in the magnets Fe and FeSn, at 1.7 and 2.6 times the measured."}, "notes": ["BoltzTraP2 interpolated the bands from 594 irreducible k-points. The sums over the Fermi surface are at 300 K, without spin–orbit coupling. The plasma frequency is Drude's, unscreened. All electrons are taken to have one mean free path λ, which isn't calculated. Correlations that make electrons heavier are left out.", "These are the figures of the magnetic order that is given, and can change much with that order.", "The remaining notes are on the crystal's structure and ground state.", "r²SCAN can give a metal moments that are too large, or that the real one lacks, and can choose the wrong order.", "r²SCAN's large moments on V made several metals' volumes over 5% too large in our tests."], "structure": {"cell": {"a": 8.721, "b": 5.311, "c": 9.138}, "sites": [["Zr", "4c", 0.1844, 0, 0], ["Zr", "4c", 0.3097, 0, 0.3351], ["V", "2a", 0, 0, 0.4943], ["V", "2b", 0.5, 0, 0.8358], ["V", "4d", 0, 0.2304, 0.2539], ["Al", "4c", 0.2452, 0, 0.67], ["Al", "4e", 0.5, 0.2439, 0.0816]], "relaxed_in": "r²SCAN", "starting_structure": "a calculated one from the Materials Project"}, "values": {"plasma_frequency_eV": 1.41, "rms_fermi_velocity_1e5_m_per_s": 1.35, "resistivity_times_mean_free_path_1e-16_ohm_m2": 36.5, "lowest_plasma_frequency_eV": 1.18, "highest_plasma_frequency_eV": 1.73, "resistivity_times_mean_free_path_along_best_axis_1e-16_ohm_m2": 25.6, "resistivity_times_mean_free_path_along_worst_axis_1e-16_ohm_m2": 47.5}, "ground_state": {"method": "r²SCAN", "program": "dft", "energy_above_hull_meV_per_atom": 61, "magnetic_order": "antiferromagnetic"}, "notes_on_the_results": {"notes": ["The plasma frequency is 1.73 eV along b, 1.25 along c and 1.18 along a, with a root mean square of 1.41. On their own k-mesh, these sums have 0.73 states per eV and atom at the Fermi level.", "The resistivity times λ is 25.6 × 10⁻¹⁶ Ω m² along b, 45.1 along a and 47.5 along c, with a harmonic mean of 36.5."]}, "run_times": {"this_property": ["r²SCAN single point with band energies, 8 runs (24 atoms, 240 k-points, spin-polarised): from 80 s (bands at 45 k-points) to 4.2 min (bands at 320 k-points) on 16 vCPUs, summing to 22 min.", "BoltzTraP2, band interpolation and Boltzmann transport, 4 runs (24 atoms, 26 bands): from 3 s (45 irreducible k-points) to 6 s (594 irreducible k-points) on 4 vCPUs (AMD EPYC), summing to 16 s.", "Together these used 5.8 vCPU-hours."]}}